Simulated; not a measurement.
{"material": "amorphous SiO₂/largely crystalline HfO₂ with an oxide layer of 75% Al and 25% Ba", "family": "dipole layers between amorphous silica and largely crystalline hafnia", "design": {"dopant": "Ba", "codopant": "Al", "share": 75}, "added_cations_1e14_per_cm2": {"Al": 5.44, "Ba": 1.81}, "method": "Learned potentials made this structure. NEP89 quenched the two films, and PET-MAD relaxed them, and then, with every mass set to 25 u, melted the middle of the stack at 5000 K, held it at 3200 K for 4.5 ps, cooled it to 1400 K in 9 ps and then to 100 K, and relaxed it. r²SCAN at 500 eV (PAW, Γ point, dipole correction) then relaxed it for up to 12 steps, towards 0.12 eV/Å. Atoms tagged 0 stayed where the potentials put them, and those tagged 2 moved as one body. The undoped stacks' and crystalline oxides' values were calculated beforehand in the DFT code, with the same PAW files. A threshold shift is the vacuum step of a blank, which is the same stack with a layer of HfO₂, less this stack's.", "check_against_measurements": "This method missed its check: for six elements, differences between mean shifts were 0.32 V off, where 0.25 was allowed and predicting no change gives 0.44. That supports a large change's direction, and not its size. The other quantities are unchecked. Measured with Al alone, in other stacks: +40 mV for each 10¹⁴/cm² (Suarez-Segovia et al., IEEE Electron Device Letters), and +0.12 V for 0.56 nm of its oxide (Zheng et al., IEEE Transactions on Electron Devices, 2022). No measured shift was compared for Ba.", "limits": "There is no silicon channel, gate metal or fixed charge, and the layer was put at the interface by hand. The potentials have no explicit long-range electrostatics. PET-MAD's energies favour large dipoles more than r²SCAN's do, so it probably exaggerates differences between layers. The slab's free faces can set its gap. The melt's height is fixed by an assumed volume for each oxide, which the added thickness mostly repeats.", "note": "This is one small glass. Its step scatters from glass to glass by 0.6 to 1.2 V, depending on the layer, so only the mean of many is a prediction. A state's shares are as the DFT code divides it among the atoms, and another division would give other shares.", "zero_of_the_shifts": "The blank only adds HfO₂ to HfO₂, which should shift nothing, yet its vacuum step lies 0.26 ± 0.05 V from that of the stack with no layer, for an unknown cause. So the zero of these shifts is unsure by about that much, and those from the blank were mostly more negative than the measured ones.", "threshold_shift_of_all_cells_V": {"mean": -0.43, "standard_error": 0.08, "cells": 127, "mean_from_the_stack_with_no_layer": -0.165}, "r2SCAN": {"vacuum_step_hafnia_less_silica_eV": -2.038, "slab_gap_eV": 3.715, "highest_filled_state_shares": {"O": 0.96, "Si": 0.04, "Hf": 0.0, "Ba": 0.0, "Al": 0.0}, "lowest_empty_state_shares": {"O": 0.39, "Si": 0.0, "Hf": 0.6, "Ba": 0.0, "Al": 0.0}, "threshold_shift_V": 1.022, "largest_force_left_eV_per_angstrom": 0.212, "dopants": {"Al": {"effective_coordination_number": 3.84, "oxygen_bond_angstrom": 1.753, "share_of_its_oxygens_on_Si": 0.45, "share_of_its_oxygens_on_Hf": 0.5}, "Ba": {"effective_coordination_number": 6.61, "oxygen_bond_angstrom": 2.823, "share_of_its_oxygens_on_Si": 0.54, "share_of_its_oxygens_on_Hf": 0.54}}, "Si_O_Si_bridges": 43, "oxygens_on_one_Si": 11, "O_O_bonds": 0}, "structure_from_the_learned_potentials": {"cell_angstrom": [10.5, 10.5, 29.0], "elements": "O Si O O O Si Si Si Si O O Si O O O O Si O O O O O O Si O Si O O O O O Si O O O O Si O O Si O O Si O Si Si O O O Si Si Si Si O Si Si O Si O O O Si Si O O O O O O O O O O Hf O O O Hf Hf Hf O O O Hf O O O O Hf Hf Hf Hf O Hf Hf O O O O O Hf Hf O O O Hf Hf Hf O O O O O O O Hf O O O O O O O Hf O O Hf Hf Hf O O Hf O O O O Hf O O O O O O Hf O Ba O O O Al O O Al Ba O O Al Al Al Al O O O", "tags": "1001110111111100000110001101011101111010101110000101000111010000011100012222111221212111111121221122212122212222111211122112121221112211221122121111111111111111111", "positions_angstrom": [[4.797, 1.071, 12.411], [4.524, 10.298, 5.959], [1.972, 4.996, 6.505], [3.587, 0.001, 10.083], [1.406, 3.518, 9.956], [3.844, 5.068, 12.662], [3.104, 3.962, 7.075], [0.746, 2.968, 11.351], [6.486, 7.845, 10.157], [0.944, 8.597, 10.419], [9.966, 1.968, 11.092], [1.067, 9.348, 11.872], [3.796, 2.406, 10.309], [7.619, 4.626, 10.936], [4.598, 0.019, 7.597], [3.506, 0.895, 5.296], [0.924, 6.164, 6.97], [7.426, 4.479, 6.352], [9.435, 8.549, 8.669], [9.072, 5.463, 16.187], [7.021, 8.179, 11.558], [1.912, 10.171, 6.9], [0.801, 6.593, 8.539], [9.848, 1.529, 6.303], [8.183, 5.584, 13.098], [6.786, 4.736, 13.054], [3.828, 8.836, 5.735], [7.666, 0.797, 12.209], [4.62, 3.964, 6.408], [0.029, 4.226, 12.068], [2.885, 7.97, 15.0], [10.457, 7.56, 9.584], [3.237, 8.404, 8.253], [3.897, 3.807, 13.665], [0.657, 6.564, 14.957], [0.37, 6.824, 17.64], [3.324, 1.126, 11.355], [7.57, 10.186, 7.552], [5.438, 5.583, 12.624], [2.565, 8.672, 6.779], [10.048, 10.074, 12.097], [9.697, 3.078, 6.71], [6.328, 1.525, 12.929], [2.378, 10.257, 12.135], [1.851, 7.206, 14.026], [2.15, 1.126, 6.178], [9.974, 0.565, 7.616], [9.91, 5.659, 6.586], [6.497, 2.114, 6.939], [3.023, 3.796, 9.972], [7.138, 0.727, 6.368], [9.063, 0.679, 11.344], [8.919, 4.444, 7.058], [8.658, 4.427, 8.676], [4.135, 9.626, 8.882], [7.281, 4.942, 9.407], [5.473, 8.798, 9.422], [10.098, 6.667, 16.173], [6.092, 4.233, 8.554], [1.998, 2.116, 11.998], [2.488, 2.455, 7.074], [8.942, 10.105, 8.434], [6.124, 3.7, 7.011], [1.508, 7.546, 6.296], [8.492, 1.073, 5.524], [6.877, 6.557, 9.303], [8.587, 0.158, 9.898], [9.662, 6.656, 10.655], [3.309, 4.565, 8.54], [6.03, 0.002, 5.423], [0.724, 1.404, 5.446], [3.437, 4.856, 11.122], [3.536, 2.823, 21.886], [5.286, 3.94, 22.168], [0.039, 5.35, 21.686], [5.279, 5.311, 23.637], [1.765, 6.793, 19.694], [7.026, 0.357, 19.56], [6.998, 5.558, 19.516], [7.039, 1.357, 23.277], [7.036, 0.1, 21.695], [8.798, 1.516, 19.706], [1.785, 0.061, 23.649], [5.152, 2.93, 18.15], [7.033, 8.074, 21.878], [5.32, 9.514, 20.039], [1.756, 9.49, 19.929], [0.121, 1.521, 17.799], [1.84, 8.444, 18.135], [3.553, 0.384, 19.601], [0.108, 5.604, 19.528], [1.795, 2.912, 18.504], [3.524, 5.351, 21.686], [8.835, 2.927, 18.239], [8.789, 3.939, 22.171], [8.782, 5.314, 23.638], [1.716, 1.517, 19.928], [5.371, 4.217, 19.912], [8.791, 0.061, 23.647], [5.286, 0.062, 23.651], [5.283, 9.192, 22.178], [3.492, 5.677, 19.534], [3.533, 0.099, 21.694], [5.235, 8.381, 16.265], [0.038, 2.824, 21.888], [3.529, 6.602, 23.271], [1.786, 3.941, 22.174], [10.485, 0.331, 19.671], [0.038, 0.101, 21.69], [0.032, 8.075, 21.881], [5.29, 2.504, 23.697], [1.778, 7.754, 23.701], [3.622, 9.55, 18.13], [8.904, 6.72, 19.617], [3.386, 1.693, 17.988], [3.537, 1.354, 23.277], [5.307, 1.512, 19.652], [8.72, 9.476, 20.066], [0.096, 4.064, 18.142], [1.789, 2.504, 23.704], [5.284, 7.751, 23.699], [9.162, 8.007, 16.224], [6.536, 1.009, 14.507], [7.031, 6.604, 23.267], [1.767, 4.234, 20.075], [7.029, 5.35, 21.682], [5.336, 8.26, 18.292], [8.784, 9.192, 22.174], [0.038, 1.353, 23.278], [8.701, 4.196, 19.929], [5.205, 6.744, 19.732], [8.6, 8.198, 18.255], [7.04, 2.825, 21.884], [8.779, 7.754, 23.698], [5.078, 2.746, 16.183], [3.444, 7.097, 17.801], [1.782, 9.192, 22.174], [3.532, 8.075, 21.887], [7.042, 9.48, 18.095], [4.295, 5.515, 15.842], [1.783, 5.312, 23.648], [8.787, 2.504, 23.704], [8.462, 2.895, 16.113], [0.032, 6.606, 23.271], [8.977, 0.22, 15.814], [8.207, 8.63, 13.763], [10.3, 9.452, 18.185], [3.424, 4.182, 18.168], [7.088, 1.564, 17.742], [4.028, 7.139, 16.03], [6.979, 6.951, 18.015], [6.61, 3.114, 12.775], [7.627, 1.342, 15.923], [3.793, 0.102, 15.346], [7.068, 4.251, 17.82], [6.544, 4.616, 14.759], [9.192, 5.272, 11.644], [4.808, 4.09, 15.121], [7.697, 4.474, 16.063], [10.445, 0.018, 16.704], [1.016, 8.224, 13.066], [1.512, 9.79, 16.494], [2.744, 6.166, 13.18]]}, "structure_after_r2SCAN": {"cell_angstrom": [10.5, 10.5, 29.0], "elements": "O Si O O O Si Si Si Si O O Si O O O O Si O O O O O O Si O Si O O O O O Si O O O O Si O O Si O O Si O Si Si O O O Si Si Si Si O Si Si O Si O O O Si Si O O O O O O O O O O Hf O O O Hf Hf Hf O O O Hf O O O O Hf Hf Hf Hf O Hf Hf O O O O O Hf Hf O O O Hf Hf Hf O O O O O O O Hf O O O O O O O Hf O O Hf Hf Hf O O Hf O O O O Hf O O O O O O Hf O Ba O O O Al O O Al Ba O O Al Al Al Al O O O", "tags": "1001110111111100000110001101011101111010101110000101000111010000011100012222111221212111111121221122212122212222111211122112121221112211221122121111111111111111111", "positions_angstrom": [[4.672, 1.064, 12.273], [4.524, 10.298, 5.959], [1.972, 4.996, 6.505], [3.498, 0.048, 10.0], [1.274, 3.485, 9.841], [3.75, 5.208, 12.443], [3.104, 3.962, 7.075], [0.629, 2.988, 11.265], [6.507, 7.847, 10.102], [0.929, 8.653, 10.369], [9.781, 2.076, 11.073], [0.998, 9.414, 11.816], [3.692, 2.48, 10.301], [7.553, 4.719, 10.932], [4.598, 0.019, 7.597], [3.506, 0.895, 5.296], [0.924, 6.164, 6.97], [7.426, 4.479, 6.352], [9.435, 8.549, 8.669], [8.857, 5.528, 16.035], [7.088, 8.133, 11.487], [1.912, 10.171, 6.9], [0.801, 6.593, 8.539], [9.848, 1.529, 6.303], [8.13, 5.554, 13.046], [6.734, 4.742, 12.66], [3.828, 8.836, 5.735], [7.554, 0.773, 12.101], [4.62, 3.964, 6.408], [0.034, 4.28, 12.021], [2.421, 7.857, 15.165], [10.465, 7.581, 9.564], [3.237, 8.404, 8.253], [3.714, 3.915, 13.39], [0.422, 6.338, 14.526], [0.308, 6.906, 17.158], [3.219, 1.146, 11.265], [7.57, 10.186, 7.552], [5.357, 5.608, 12.251], [2.565, 8.672, 6.779], [10.031, 10.177, 12.043], [9.697, 3.078, 6.71], [6.205, 1.541, 12.711], [2.34, 10.284, 12.097], [1.665, 7.189, 13.89], [2.15, 1.126, 6.178], [9.974, 0.565, 7.616], [9.91, 5.659, 6.586], [6.497, 2.114, 6.939], [2.877, 3.824, 9.919], [7.138, 0.727, 6.368], [8.994, 0.707, 11.309], [8.919, 4.444, 7.058], [8.658, 4.427, 8.676], [4.135, 9.626, 8.882], [7.276, 4.975, 9.361], [5.451, 8.82, 9.468], [9.932, 6.658, 15.772], [6.092, 4.233, 8.554], [1.854, 2.093, 11.892], [2.488, 2.455, 7.074], [8.942, 10.105, 8.434], [6.124, 3.7, 7.011], [1.508, 7.546, 6.296], [8.492, 1.073, 5.524], [6.897, 6.584, 9.21], [8.554, 0.163, 9.871], [9.667, 6.68, 10.624], [3.309, 4.565, 8.54], [6.03, 0.002, 5.423], [0.724, 1.404, 5.446], [3.117, 4.996, 11.002], [3.373, 2.985, 21.423], [5.123, 4.102, 21.704], [-0.124, 5.512, 21.222], [5.117, 5.473, 23.173], [1.629, 6.939, 19.255], [6.873, 0.491, 19.107], [6.851, 5.688, 19.053], [6.876, 1.519, 22.814], [6.874, 0.262, 21.232], [8.656, 1.646, 19.272], [1.622, 0.222, 23.186], [4.992, 3.055, 17.758], [6.871, 8.236, 21.415], [5.149, 9.641, 19.569], [1.626, 9.632, 19.387], [-0.052, 1.648, 17.369], [1.723, 8.583, 17.494], [3.371, 0.48, 19.112], [0.001, 5.767, 19.071], [1.641, 3.042, 18.088], [3.362, 5.513, 21.222], [8.703, 3.078, 17.831], [8.627, 4.1, 21.707], [8.62, 5.475, 23.174], [1.544, 1.657, 19.506], [5.212, 4.366, 19.491], [8.629, 0.223, 23.184], [5.124, 0.223, 23.187], [5.121, 9.353, 21.714], [3.36, 5.822, 19.108], [3.37, 0.261, 21.23], [5.105, 8.395, 15.745], [-0.124, 2.986, 21.425], [3.367, 6.764, 22.808], [1.624, 4.103, 21.711], [10.347, 0.439, 19.196], [-0.125, 0.263, 21.226], [-0.13, 8.237, 21.418], [5.127, 2.666, 23.233], [1.616, 7.916, 23.237], [3.514, 9.678, 17.581], [8.778, 6.863, 19.137], [3.198, 1.8, 17.554], [3.375, 1.516, 22.814], [5.131, 1.633, 19.225], [8.57, 9.607, 19.587], [-0.04, 4.182, 17.738], [1.626, 2.665, 23.241], [5.121, 7.913, 23.236], [9.062, 8.04, 15.77], [6.341, 1.028, 14.284], [6.868, 6.766, 22.803], [1.616, 4.388, 19.638], [6.866, 5.512, 21.218], [5.203, 8.371, 17.864], [8.622, 9.354, 21.71], [-0.124, 1.514, 22.814], [8.52, 4.34, 19.487], [5.103, 6.892, 19.334], [8.458, 8.328, 17.791], [6.878, 2.986, 21.42], [8.617, 7.915, 23.234], [4.898, 2.746, 15.807], [3.393, 7.199, 17.472], [1.619, 9.354, 21.711], [3.369, 8.236, 21.424], [6.89, 9.612, 17.619], [4.252, 5.516, 15.618], [1.62, 5.474, 23.184], [8.625, 2.666, 23.24], [8.313, 2.983, 15.713], [-0.13, 6.767, 22.807], [8.743, 0.281, 15.488], [7.418, 8.798, 13.897], [10.174, 9.547, 17.692], [3.272, 4.29, 17.782], [6.928, 1.696, 17.369], [3.908, 7.126, 15.709], [6.834, 7.084, 17.558], [6.468, 3.102, 12.466], [7.452, 1.449, 15.616], [3.596, 0.321, 14.947], [6.849, 4.343, 17.392], [6.362, 4.612, 14.378], [9.223, 5.364, 11.664], [4.686, 4.121, 14.796], [7.53, 4.549, 15.647], [10.275, 0.187, 16.257], [0.947, 8.288, 12.982], [1.358, 10.05, 16.014], [2.847, 6.419, 13.103]]}, "run_times": ["melt and quench of 2 cells with the learned potential PET-MAD, 64 runs (163 atoms): 2,420 to 5,878 s each on 4 vCPUs (AMD EPYC, Intel Xeon).", "r²SCAN relaxation, 127 runs (163 atoms): 106 to 1,000 s each on 16 vCPUs (AMD EPYC, Intel Xeon).", "HSE06 single point, 4 runs (163 atoms): 404 to 1,352 s each on 16 vCPUs (AMD EPYC, Intel Xeon)."]}